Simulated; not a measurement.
{"formula": "Ge2VO6", "space_group": "P2_1/c", "property": "Bader charges", "method": {"name": "r²SCAN+U (U = 1 eV on V), with Bader's analysis of the density", "program": "our DFT code", "known_error": "In our tests on over 100 crystals, our DFT code's and VASP's mean charges of an element differed by 0.01 e in the median, and by about 0.3 e at most, in perchlorates, where our DFT code's match a calculation with all the electrons."}, "notes": ["Sites are numbered by element in the order of the structure's list, and are given only where an element's atoms differ by 0.05 e or more.", "A Bader charge is not an oxidation state: in a salt it's usually smaller, and in an alloy it also counts how the atoms share the space.", "Our own script averages the atoms' charges, and gives any maximum of the density on a bond between two like atoms of a non-metal or metalloid to those atoms.", "The remaining notes are on the crystal's structure and ground state.", "r²SCAN+U can choose the wrong magnetic order, or give one to a crystal that really has none.", "A U can give moments to a compound with one d electron that really has none, as it does the metal SrVO₃, and VO₂, whose ions really pair."], "caution": "The crystal's structure or ground state is in some doubt; see the notes after the results.", "values": {"mean_charges_e": {"Ge": 2.54, "V": 2.26, "O": -1.22}, "charges_of_unlike_sites_e": {"O1": -1.15, "O2": -1.26, "O3": -1.24, "O4": -1.21, "O5": -1.27, "O6": -1.2}, "mean_basin_volumes_Å3": {"Ge": 7.4, "V": 7.1, "O": 14.9}}, "structure": {"cell": {"a": 9.551, "b": 8.734, "c": 5.505, "beta": 103.31}, "sites": [["Ge", "4e", 0.0431, 0.164, 0.286], ["Ge", "4e", 0.4528, 0.1594, 0.6833], ["V", "4e", 0.2496, 0.6504, 0.9988], ["O", "4e", 0.1122, 0.5212, 0.8649], ["O", "4e", 0.1114, 0.2113, 0.0305], ["O", "4e", 0.1452, 0.6737, 0.2857], ["O", "4e", 0.3562, 0.68, 0.7452], ["O", "4e", 0.3788, 0.2445, 0.3986], ["O", "4e", 0.3956, 0.529, 0.181]], "relaxed_in": "r²SCAN+U (U = 1 eV on V)", "starting_structure": "a calculated one from the Alexandria database"}, "ground_state": {"method": "r²SCAN+U", "program": "our DFT code", "energy_above_hull_meV_per_atom": 95, "magnetic_order": "ferromagnetic", "kind_of_order_is_decided_in_this_method": false}, "notes_on_the_results": {"notes": ["The remaining notes are on the crystal's structure and ground state.", "The crystal lies 95 meV per atom above another structure of this formula, one from our own calculations in space group P4_2/mnm.", "The magnetic order is undecided, since the lowest states are too close to rank with confidence.", "The gap depends on the order: in r²SCAN+U and on the same k-points, another state, with opposed spins and no net moment, has a gap that is 0.11 eV wider."]}, "run_times": {"this_property": ["Our DFT code, r²SCAN+U single point with Bader charges (36 atoms, 96 k-points, spin-polarised): 2.2 min on 16 vCPUs (AMD EPYC)."]}}